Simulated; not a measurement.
{"formula": "Cu12Sb3AsS16", "space_group": "Amm2", "property": "relaxed structure and formation energy", "method": {"name": "r²SCAN", "program": "dft", "known_error": "On compounds other than oxides and halides in our tests, it missed measured formation enthalpies by 0.06 eV per atom and volumes by 1.6% on average. Its competing phases and elements may have used any of our builds. Put on one zero, their energies agreed within 0.13 meV per atom in nine of ten, but about one magnetic run in fifty ended in another state."}, "notes": ["A learned potential took the relaxation's first steps, and DFT finished it. No distortion of lower symmetry was looked for, except any that an order of spins or orbitals brings, so the crystal may be unstable against one.", "The values with spin–orbit coupling rest on a further run, with no atom moved. All the others leave it out.", "The hull is built from a list of measured and predicted phases of these elements, in the same method. Most of those were relaxed by a learned potential and then loosely by DFT, which in a few left the potential's cell as it was.", "In our tests the cohesive energies of 22 transition metals missed by 0.4 eV per atom on average, and a compound carries its elements' errors in proportion.", "A label such as Cu1 counts that element's sites, in the structure's order.", "Our list of phases has no other structure of this formula, so none was compared.", "The relaxed crystal is itself among the listed phases, one from the Materials Project.", "r²SCAN puts Cu's and Ag's filled d levels too high, so such a compound's gap is typically 0.6 to 1.1 eV too narrow, and can close."], "caution": "Some of these results are doubtful; see the notes after them.", "values": {"formation_energy_eV_per_atom": -0.303, "energy_above_hull_meV_per_atom": 19, "cohesive_energy_eV_per_atom": 3.57, "band_gap_eV": 0.0, "states_at_fermi_level_per_eV_per_atom": 0.09, "unenhanced_sommerfeld_coefficient_mJ_per_K2_per_mol_of_atoms": 0.22, "density_g_per_cm3": 4.67, "volume_Å3_per_atom": 19.05, "magnetic_order": "none", "formation_energy_with_spin_orbit_eV_per_atom": -0.3, "band_gap_with_spin_orbit_eV": 0.0, "states_at_fermi_level_with_spin_orbit_per_eV_per_atom": 0.09, "dimensions_of_bonding": 3, "is_polar": true, "nearest_neighbours_Å": {"As–S": 2.28, "Cu–S": 2.28, "Sb–S": 2.42}, "neighbours": {"Cu1, Cu2, Cu3, Cu4 and Cu5": "4 S at 2.28 to 2.31 Å [CuS₄ tetrahedron, angles 103 to 113°]", "Sb1 and Sb2": "4 S at 2.42 to 2.44 Å [SbS₄ tetrahedron]", "As": "4 S (2 at 2.28 and 2 at 2.30 Å) [AsS₄ tetrahedron]", "S1, S2, S4, S5 and S7": "3 Cu at 2.28 to 2.31 Å and 1 Sb at 2.42 to 2.44 Å", "S3 and S6": "3 Cu at 2.28 to 2.30 Å and 1 As at 2.28 to 2.30 Å"}, "shortest_distances_of_other_pairs_Å": {"Cu–Cu": 3.66, "Cu–Sb": 3.77}, "lowest_mixture_of_other_formulas": [{"formula": "Cu9Sb4S12", "space_group": "R3", "share_of_atoms": 0.586, "formation_energy_eV_per_atom": -0.347, "structure_is_by_analogy": true}, {"formula": "Cu9As4S12", "space_group": "R3", "share_of_atoms": 0.195, "formation_energy_eV_per_atom": -0.323, "structure_is_by_analogy": true}, {"formula": "CuS", "space_group": "R-3m", "share_of_atoms": 0.188, "formation_energy_eV_per_atom": -0.293, "structure_is_from": "our own calculations"}, {"formula": "S", "share_of_atoms": 0.031}], "energy_above_that_mixture_meV_per_atom": 19}, "structure": {"cell": {"a": 15.115, "b": 7.553, "c": 10.681}, "sites": [["Cu", "2a", 0, 0, 0.0002], ["Cu", "2b", 0.5, 0, 0], ["Cu", "4c", 0.2559, 0, 0.4985], ["Cu", "8f", 0.1261, 0.2489, 0.2496], ["Cu", "8f", 0.379, 0.2481, 0.2489], ["Sb", "2a", 0, 0, 0.4998], ["Sb", "4c", 0.2506, 0, 0.9996], ["As", "2b", 0.5, 0, 0.4979], ["S", "4c", 0.1194, 0, 0.8684], ["S", "4c", 0.1332, 0, 0.37], ["S", "4c", 0.3783, 0, 0.3711], ["S", "4c", 0.3809, 0, 0.8673], ["S", "4d", 0, 0.2384, 0.1327], ["S", "4e", 0.5, 0.2515, 0.1215], ["S", "8f", 0.2521, 0.2392, 0.6321]], "relaxed_in": "r²SCAN", "before_relaxation": {"source": "a calculated one from the Materials Project", "space_group": "Amm2", "cell": {"a": 15.276, "b": 7.625, "c": 10.712}, "sites": [["Cu", "2a", 0, 0, 0], ["Cu", "2b", 0.5, 0, 0.0026], ["Cu", "4c", 0.2517, 0, 0.4991], ["Cu", "8f", 0.125, 0.2499, 0.2493], ["Cu", "8f", 0.3766, 0.2473, 0.2494], ["Sb", "2a", 0, 0, 0.4996], ["Sb", "4c", 0.2503, 0, 0.9995], ["As", "2b", 0.5, 0, 0.4995], ["S", "4c", 0.1179, 0, 0.8661], ["S", "4c", 0.1329, 0, 0.366], ["S", "4c", 0.376, 0, 0.3723], ["S", "4c", 0.3819, 0, 0.8661], ["S", "4d", 0, 0.2347, 0.133], ["S", "4e", 0.5, 0.2494, 0.125], ["S", "8f", 0.2505, 0.2355, 0.6332]]}}, "notes_on_the_results": {"notes": ["The states at the Fermi level are averaged over about 0.1 eV. Its bands overlap so little that this average may be what gives it most of them, so they and the Sommerfeld coefficient are only rough.", "Through their 4 S, Cu1 and Cu4 each share corners with 8 Cu (Cu–S–Cu 111 to 113°) and 4 Sb. Through their 4 S, Cu2 and Cu5 each share corners with 8 Cu (Cu–S–Cu 107 to 113°), 2 Sb and 2 As. Through its 4 S, Cu3 shares corners with 8 Cu (Cu–S–Cu 110 to 113°), 3 Sb and 1 As. Through its 4 S, each Sb shares corners with 12 Cu. Through its 4 S, As shares corners with 12 Cu.", "The formation energy is relative to fcc Cu, rhombohedral Sb, black As (not its usual form) and orthorhombic S₈.", "The CuS in the mixture lies 8 meV per atom below a measured form, which is in space group P6_3/mmc (COD 9009723).", "No lower state came from starting with parallel spins.", "It has no gap, as the valence and conduction bands overlap, by at least 0.15 eV.", "With spin–orbit coupling it has no gap, as the valence and conduction bands overlap by at least 0.13 eV. Without it there is none, as they overlap by at least 0.15 eV. The two overlaps come from different k-points, so a change in them needn't all be the coupling's."]}, "run_times": {"relaxation_and_ground_state": ["The learned potential PET-MAD, first guess at the structure, which DFT may not use (32 atoms): 12 s on 4 vCPUs (AMD EPYC).", "r²SCAN single point, 5 runs (32 atoms): from 47 s (64 k-points, light settings) to 3.8 min (180 k-points) on 4 vCPUs, summing to 9.2 min.", "r²SCAN relaxation (32 atoms, 64 k-points, 5 steps): 97 s on 4 vCPUs (AMD EPYC).", "r²SCAN single point with band energies (32 atoms, 108 k-points, bands at 90 k-points): 8.4 min on 4 vCPUs (Intel Xeon Platinum 8488C).", "r²SCAN single point with band energies, 2 runs (32 atoms, 108 k-points): 4 s (bands at 24 k-points) and 4 s (bands at 19 k-points) on one H100 GPU.", "r²SCAN single point with density of states (32 atoms, 30 k-points, 240-point k-mesh for the density of states): 8 s on one H100 GPU.", "r²SCAN+SOC single point with density of states (32 atoms, 30 k-points, 240-point k-mesh for the density of states): 22 min on 16 vCPUs (AMD EPYC).", "r²SCAN+SOC single point with band energies (32 atoms, 30 k-points, bands at 12 k-points): 4.3 min on 4 vCPUs (AMD EPYC 9R45).", "Together these used 7.4 vCPU-hours and 17 s of an H100."]}}